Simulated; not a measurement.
{"formula": "WSe2", "space_group": "P6_3/mmc", "property": "the gap and the moments in a hybrid functional", "method": {"name": "a hybrid functional, starting from the crystal as relaxed in r²SCAN+rVV10", "program": "dft", "settings": {"hybrid": "PBE0"}, "run_in": "PBE0", "as_run": ["The DFT code calculated the crystal as relaxed in r²SCAN+rVV10, with no atom moved, in PBE0, which has 25% exact exchange at every range, with the rest of exchange and correlation from PBE."], "in_general": "Bands and any moments are made self-consistent in the hybrid from the ground state's magnetic order, with atoms held and without spin–orbit coupling. The less a crystal screens, the more exact exchange it needs. In our tests against 125 nonmagnetic solids' measured gaps, HSE06 was mostly nearer where PBE0 gave under 5 eV, which averaged 0.5 too wide. PBE0 was nearer above. Beyond 6.5 eV both fell short. The DFT code gives the levels and the moments, and our own scripts find the band edges among them."}, "notes": ["The DFT code calculated the crystal as relaxed in r²SCAN+rVV10, with no atom moved, in PBE0, which has 25% exact exchange at every range, with the rest of exchange and correlation from PBE."], "values": {"band_gap_by_PBE0_in_eV": 2.15}, "structure": {"cell": {"a": 3.3, "c": 13.149}, "sites": [["W", "2c", "1/3", "2/3", 0.25], ["Se", "4f", "1/3", "2/3", 0.6233]], "relaxed_in": "r²SCAN+rVV10", "starting_structure": "a measured one from the Crystallography Open Database"}, "notes_on_the_results": {"notes": ["Band gap (PBE0): 2.15 eV, indirect, from Γ to a point near k = (0.18, 0.18, 0). The least direct gap is 2.54 eV, at K. r²SCAN+rVV10's own gap is 1.12 eV, and its least direct gap is 1.61 eV. Here k is in the reciprocal axes of the conventional cell."]}, "run_times": {"this_calculation": ["PBE0 single point with band energies (6 atoms, 128 k-points, bands at 3 k-points): 12 s on 16 vCPUs (AMD EPYC)."]}}